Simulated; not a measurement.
{"formula": "Ba2SrCu", "space_group": "Cmcm", "property": "Bader charges", "method": {"name": "r²SCAN+rVV10, with Bader's analysis of the density", "program": "our DFT code", "known_error": "In our tests on over 100 crystals, our DFT code's and VASP's mean charges of an element differed by 0.01 e in the median, and by about 0.3 e at most, in perchlorates, where our DFT code's match a calculation with all the electrons."}, "notes": ["A Bader charge is not an oxidation state: in a salt it's usually smaller, and in an alloy it also counts how the atoms share the space.", "Our own script averages the atoms' charges, and gives any maximum of the density on a bond between two like atoms of a non-metal or metalloid to those atoms.", "The remaining notes are on the crystal's structure and ground state.", "r²SCAN+rVV10 can give a metal moments that are too large, or that the real one lacks, and can choose the wrong order."], "caution": "Some of these results are doubtful; see the notes after them.", "structure": {"cell": {"a": 4.34, "b": 14.344, "c": 11.364}, "sites": [["Ba", "8f", 0, 0.1394, 0.0755], ["Sr", "4c", 0, 0.4056, 0.25], ["Cu", "4c", 0, 0.7481, 0.25]], "relaxed_in": "r²SCAN+rVV10", "starting_structure": "a calculated one from the Alexandria database"}, "values": {"mean_charges_e": null}, "ground_state": {"method": "r²SCAN+rVV10", "program": "our DFT code", "energy_above_hull_meV_per_atom": 85, "magnetic_order": "ferromagnetic", "kind_of_order_is_decided_in_this_method": false}, "notes_on_the_results": {"notes": ["A run for this analysis departs from the ground state's: a moment differs by 0.15 μB. So one of the two isn't converged, or they are in different states. For that reason its figures, which follow, don't count as the crystal's values.", "Bader charges, in e, as each element's mean: Ba +0.66, Sr +0.48 and Cu −1.80.", "The atoms' regions have mean volumes, in Å³, of: Ba 43.5, Sr 44.1 and Cu 45.9.", "The remaining notes are on the crystal's structure and ground state.", "The magnetic order is undecided, since no order with opposed spins was tried."]}, "run_times": {"this_property": ["Our DFT code, r²SCAN+rVV10 single point with Bader charges (8 atoms, 288 k-points, spin-polarised): 3.1 min on 16 vCPUs (AMD EPYC)."]}}